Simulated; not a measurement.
{"property": "hyperfine couplings of a paramagnetic defect, as ESR and ENDOR would see them", "host": "wurtzite GaN", "formula": "GaN", "defect": "Cd on a site of Ga next to Mn on a site of Ga", "symbol": "Cd_Ga–Mn_Ga", "charge": -1, "spin_S": "2", "method": "Every coupling is calculated by DFT, and not measured, in the plane-wave PAW program VASP 6.6.1 (a patched build), with the tensors as in Szász, Hornos, Marsman and Gali (Phys. Rev. B 88, 075202). Each is under its method's name: the screened hybrid HSE06; DD-PBE0, an unscreened hybrid with a share of 1/ε∞ = 0.184 of exact exchange (with ε∞ from r²SCAN in our DFT code); the meta-GGA r²SCAN; or the GGA PBEsol. With less exact exchange a trapped carrier tends to spread further. The cell has 156 sites, on r²SCAN's lattice from our DFT code, with the Γ point alone, a cutoff of 405 eV and the PAW files Cd_GW, Ga_d_GW, Mn_pv and N. The starting structure and the spin came from an earlier search over sites, shapes and spins, in r²SCAN and HSE06 in our DFT code. HSE06 relaxed it at that spin, aiming at forces under 0.05 eV/Å. Each method was then made self-consistent at that one structure and spin, from HSE06's orbitals. To show the one k-point's error, which is probably smaller in the hybrids, PBEsol was also run on a 2×2×2 Monkhorst–Pack mesh. The contact term includes VASP's perturbative term for the core's polarisation at Mn and N, which VASP finds with a GGA's potential in every method. It leaves out the frozen core's polarisation at Cd and Ga. No zero-field splitting is given, since this method can't give one for spins on heavier atoms or on separate anions. The calculation is scalar-relativistic, with no spin–orbit coupling, and so has no g shift and no orbital term. It has no vibrations either. Nuclear spins, moments and abundances are from EasySpin's table, after Stone (IAEA INDC(NDS)-0658 and 0650).", "lab_check": "For transition-metal guests' own nuclei, the method missed its check against 28 measured couplings: HSE06's median error in a coupling's size was 39%, with 8 within 30%. DD-PBE0's was 39%, r²SCAN's 51% and PBEsol's 48%. Even the 16 d³ and d⁵ ions of V to Fe, which have little orbital moment, were all too small in size in HSE06, by 30 to 57%. The 5 d⁷ and d⁸ ions of Co, Ni and Cu, whose orbital term is left out, were all too large, by 15 to 216%. For nuclei other than transition-metal guests' own, the method passed its check against 73 measured couplings of 45 centres: HSE06's median error in a coupling's size was 7%, with 65 within 30%. DD-PBE0's was 7%, r²SCAN's 10% and PBEsol's 19%. HSE06's median error in 16 measured quadrupole couplings' sizes was 8%, and 58 of 71 centres had the point group of their source's model. Signs weren't checked, and many of the measured values were read from abstracts or from others' tables. Another 8 measured centres have no finished calculation.", "known_error": "In tests in HSE06 on a few centres, the largest coupling of the atom with the most spin changed by up to 7% in a cell twice as large (5 centres, in SiC, AlN, Si₃N₄ and HfO₂), by up to 3% with a higher cutoff and finer grids (9 centres), and by under 1% when relaxed further (10). In the first two of those tests, weaker couplings changed by up to 11% and 6%. All of those were at the Γ point. For five more centres in smaller cells of InGaZnO₄, In₂O₃ and ZnO, three of them at a mean-value point, the higher cutoff and finer grids changed none by over 4%. In narrower gaps the spin reaches further, and the errors are larger: for Se⁺ in Si, in PBEsol, 512 sites on a mesh changed the nearest Si's coupling by about 20%, and a weaker one by over a factor of two. Each PAW file was tested on a few small radicals or free ions, against all-electron X2C in PySCF in the same functional, with the coupling's operator by our own code. Each isotope below has VASP's error in a for the worst test with s-like spin, and for the worst with pure p or d spin, whose a comes from polarisation alone, where there was such a test. Those errors are percentages of the all-electron HSE06 value, and a positive one lies on the side away from zero. With p or d spin, much of r²SCAN's and PBEsol's difference from HSE06 in a is this error in the core's treatment, so b and the atoms' spins compare the functionals more fairly. The field gradients weren't tested in that way. Quadrupole couplings of B, Zn, Ga, Ge and In may be somewhat off. Searching 61 defects again, with three times the random moves, found a lower state at 7 of their 183 stable charges (4%).", "definitions": "Couplings are for H = S·A·I, with the state's whole spin S, and include the sign of the isotope's magnetic moment. The isotropic part a is the contact term. The axial part b is half of the dipolar principal value of largest size, so an axial tensor has a + 2b along its axis and a − b across it. At g = 2, 28.0 MHz splits a line by 1 mT. Vzz is the electric field gradient's principal value of largest size, and η is |Vxx − Vyy|/|Vzz|. In the methods other than HSE06, b and Vzz are from the principal values whose axes lie nearest to HSE06's. An atom's spin is the net spin, in electrons, of all the space that is nearer to it than to any other atom, so a vacancy's is shared among its neighbours. The parts by angular momentum are those within its PAW sphere, which misses much of a diffuse orbital and can take in some of a neighbour's. Places are in Å from the defect's middle. They and the axes are in the Cartesian frame of the primitive cell below. A small v is a vacancy.", "notes": ["Spin lies in the d shell of Mn. Except in high-spin d⁵ and octahedral d³, the missing orbital term can change its couplings by up to a factor of three, or even their sign."], "structure_in_HSE06": {"in_words": "One Cd lies on a 4-fold site of Ga, with 4 N at 2.17 to 2.22 Å. One Mn lies on a 4-fold site of Ga, with 4 N at 1.87 to 2.01 Å. Those two atoms are 3.10 Å apart.", "atoms_as_element_x_y_z_spin": ["Cd 0.77 0.44 1.27 0.00", "Mn -0.77 -0.44 -1.27 3.82", "N -1.06 -0.61 0.57 -0.06", "N -2.41 0.52 -1.91 0.03", "N -0.76 -2.34 -1.91 0.03", "N 0.86 0.50 -1.97 0.05", "N 2.58 -0.56 0.58 0.00", "N 0.81 2.51 0.58 0.00", "N 0.80 0.46 3.45 -0.01"]}, "spin_on_all_atoms_by_element": {"HSE06": {"Cd": 0.0, "Ga": 0.1, "Mn": 3.82, "N": 0.08}, "DD-PBE0": {"Cd": 0.0, "Ga": 0.11, "Mn": 3.76, "N": 0.13}, "r²SCAN": {"Cd": 0.0, "Ga": 0.12, "Mn": 3.71, "N": 0.17}, "PBEsol": {"Cd": 0.0, "Ga": 0.15, "Mn": 3.54, "N": 0.3}, "PBEsol on the mesh": {"Cd": 0.0, "Ga": 0.16, "Mn": 3.54, "N": 0.3}}, "isotopes": {"⁵⁵Mn": {"I": "5/2", "γ/2π_MHz/T": 10.529, "Q_barn": 0.33, "natural_abundance_percent": 100.0, "tests_on_radicals": {"with pure d spin": {"all_electron_a_in_HSE06_MHz": -291, "VASP's_error_percent": {"HSE06": -9, "r²SCAN": 13, "PBEsol": 0}}}}, "¹¹¹Cd": {"I": "1/2", "γ/2π_MHz/T": -9.069, "natural_abundance_percent": 12.8, "tests_on_radicals": {"with s-like spin": {"all_electron_a_in_HSE06_MHz": -3658, "VASP's_error_percent": {"HSE06": -2, "r²SCAN": -4, "PBEsol": 2}}, "VASP's_error_in_b_in_HSE06_percent": 3}}, "⁶⁹Ga": {"I": "3/2", "γ/2π_MHz/T": 10.248, "Q_barn": 0.171, "natural_abundance_percent": 60.108, "tests_on_radicals": {"with s-like spin": {"all_electron_a_in_HSE06_MHz": 1783, "VASP's_error_percent": {"HSE06": -1, "r²SCAN": -3, "PBEsol": 0}}, "with pure p spin": {"all_electron_a_in_HSE06_MHz": -310, "VASP's_error_percent": {"HSE06": 22, "r²SCAN": 31, "PBEsol": 5}}, "VASP's_error_in_b_in_HSE06_percent": -2}}, "¹⁴N": {"I": "1", "γ/2π_MHz/T": 3.078, "Q_barn": 0.02044, "natural_abundance_percent": 99.632, "tests_on_radicals": {"with s-like spin": {"all_electron_a_in_HSE06_MHz": 127, "VASP's_error_percent": {"HSE06": 2, "r²SCAN": 13, "PBEsol": 5}}, "with pure p spin": {"all_electron_a_in_HSE06_MHz": 26.2, "VASP's_error_percent": {"HSE06": 6, "r²SCAN": 67, "PBEsol": 22}}, "VASP's_error_in_b_in_HSE06_percent": 3}}}, "about_the_shells": "No symmetry was imposed on the runs. The approximate point group has those of the crystal's operations that keep the nearby atoms within 0.07 Å (0.2 Å in a flexible network, if its bonds match), and the main spins and their couplings within 15%, in HSE06 or on a mesh if one was run. Spins and tensors are averaged over it, since the supercell and its k-point often have less symmetry than the defect. Where they split like nuclei by more than that, the group found is too low. A shell is the nuclei of one element that lie about as far from the defect's middle and whose principal values match within about 5% of the largest, by symmetry or by chance. Its values are their mean, and its place, neighbours and axis are those of one of them. Only the defect's own atoms, those with the most spin and the most strongly coupled are given, and none that lies nearly as close to the defect's image in the next cell. The values are for one frozen structure, whose spin can be gathered on fewer atoms than ESR finds. A real centre that hops or tunnels between like distortions shows their average, and one on another of the host's sites may differ.", "approximate_point_group": "Cs", "shells": [{"nucleus": "⁵⁵Mn", "count": 1, "role": "the defect's own and the one with the most spin in HSE06", "place_Å": "-0.77 -0.44 -1.27", "neighbours": "4 N at 1.87 to 2.01 Å", "spin_on_each_atom": {"HSE06": 3.821, "DD-PBE0": 3.758, "r²SCAN": 3.711, "PBEsol": 3.54, "PBEsol on the mesh": 3.538}, "spin_in_its_sphere_in_HSE06": {"s": 0.025, "p": 0.056, "d": 3.647}, "isotropic_a_MHz": {"HSE06": -101, "DD-PBE0": -97.9, "r²SCAN": -72.1, "PBEsol": -84.0, "PBEsol on the mesh": -83.8}, "core's_part_of_a_in_HSE06_MHz": -235, "axial_b_MHz": {"HSE06": -19.9, "DD-PBE0": -19.5, "r²SCAN": -18.6, "PBEsol": -17.5, "PBEsol on the mesh": -17.6}, "principal_values_in_HSE06_MHz": [-141, -95.0, -67.3], "axis_of_b_in_HSE06": "-0.37 -0.22 0.90", "quadrupole_coupling_eQVzz/h_MHz": {"HSE06": -33.7, "DD-PBE0": -31.1, "r²SCAN": -26.6, "PBEsol": -21.0, "PBEsol on the mesh": -20.8}, "η_in_HSE06": 0.86}, {"nucleus": "¹¹¹Cd", "count": 1, "role": "the defect's own", "place_Å": "0.77 0.44 1.27", "from_the_nearest_atom_with_the_most_spin_Å": 3.1, "neighbours": "4 N at 2.17 to 2.22 Å", "spin_on_each_atom": {"HSE06": 0.001, "DD-PBE0": 0.002, "r²SCAN": 0.002, "PBEsol": 0.004, "PBEsol on the mesh": 0.004}, "spin_in_its_sphere_in_HSE06": {"s": 0.002, "d": -0.002}, "isotropic_a_MHz": {"HSE06": -14.3, "DD-PBE0": -13.9, "r²SCAN": -15.4, "PBEsol": -14.9, "PBEsol on the mesh": -15.2}, "axial_b_MHz": {"HSE06": 0.37, "DD-PBE0": 0.3, "r²SCAN": 0.27, "PBEsol": 0.19, "PBEsol on the mesh": 0.16}, "principal_values_in_HSE06_MHz": [-15.0, -14.3, -13.6]}, {"nucleus": "⁶⁹Ga", "count": 2, "place_Å": "-2.45 0.46 1.30", "from_the_nearest_atom_with_the_most_spin_Å": 3.2, "neighbours": "4 N at 1.90 to 1.96 Å", "spin_on_each_atom": {"HSE06": 0.013, "DD-PBE0": 0.013, "r²SCAN": 0.015, "PBEsol": 0.018, "PBEsol on the mesh": 0.018}, "spin_in_its_sphere_in_HSE06": {"s": 0.005, "p": 0.01, "d": 0.001}, "isotropic_a_MHz": {"HSE06": 24.0, "DD-PBE0": 25.1, "r²SCAN": 29.3, "PBEsol": 30.6, "PBEsol on the mesh": 31.3}, "axial_b_MHz": {"HSE06": 1.54, "DD-PBE0": 1.62, "r²SCAN": 1.69, "PBEsol": 1.88, "PBEsol on the mesh": 1.86}, "principal_values_in_HSE06_MHz": [27.1, 22.7, 22.2], "axis_of_b_in_HSE06": "0.72 -0.56 -0.41", "quadrupole_coupling_eQVzz/h_MHz": {"HSE06": -9.7, "DD-PBE0": -9.62, "r²SCAN": -9.5, "PBEsol": -9.23, "PBEsol on the mesh": -9.17}, "η_in_HSE06": 0.47}, {"nucleus": "⁶⁹Ga", "count": 2, "place_Å": "-2.36 -3.21 -1.28", "from_the_nearest_atom_with_the_most_spin_Å": 3.2, "neighbours": "4 N at 1.94 to 1.95 Å", "spin_on_each_atom": {"HSE06": 0.008, "DD-PBE0": 0.009, "r²SCAN": 0.009, "PBEsol": 0.012, "PBEsol on the mesh": 0.012}, "spin_in_its_sphere_in_HSE06": {"s": 0.003, "p": 0.004, "d": 0.002}, "isotropic_a_MHz": {"HSE06": 13.1, "DD-PBE0": 14.0, "r²SCAN": 15.9, "PBEsol": 17.7, "PBEsol on the mesh": 18.3}, "axial_b_MHz": {"HSE06": 0.81, "DD-PBE0": 0.82, "r²SCAN": 0.8, "PBEsol": 0.87, "PBEsol on the mesh": 0.86}, "principal_values_in_HSE06_MHz": [14.8, 12.7, 11.9], "axis_of_b_in_HSE06": "0.77 0.60 -0.20", "quadrupole_coupling_eQVzz/h_MHz": {"HSE06": -4.45, "DD-PBE0": -4.33, "r²SCAN": -4.21, "PBEsol": -3.89, "PBEsol on the mesh": -3.87}, "η_in_HSE06": 0.48}, {"nucleus": "⁶⁹Ga", "count": 2, "place_Å": "-2.38 2.33 -1.28", "from_the_nearest_atom_with_the_most_spin_Å": 3.2, "neighbours": "4 N at 1.92 to 1.96 Å", "spin_on_each_atom": {"HSE06": 0.011, "DD-PBE0": 0.012, "r²SCAN": 0.013, "PBEsol": 0.016, "PBEsol on the mesh": 0.016}, "spin_in_its_sphere_in_HSE06": {"s": 0.003, "p": 0.005, "d": 0.003}, "isotropic_a_MHz": {"HSE06": 12.8, "DD-PBE0": 13.7, "r²SCAN": 15.7, "PBEsol": 17.6, "PBEsol on the mesh": 18.9}, "axial_b_MHz": {"HSE06": 0.9, "DD-PBE0": 0.93, "r²SCAN": 0.95, "PBEsol": 1.03, "PBEsol on the mesh": 1.01}, "principal_values_in_HSE06_MHz": [14.6, 12.4, 11.4], "axis_of_b_in_HSE06": "-0.06 0.95 0.32", "quadrupole_coupling_eQVzz/h_MHz": {"HSE06": -4.82, "DD-PBE0": -4.71, "r²SCAN": -4.6, "PBEsol": -4.24, "PBEsol on the mesh": -4.25}, "η_in_HSE06": 0.4}, {"nucleus": "⁶⁹Ga", "count": 2, "place_Å": "2.44 -0.46 -1.32", "from_the_nearest_atom_with_the_most_spin_Å": 3.21, "neighbours": "4 N at 1.91 to 1.95 Å", "spin_on_each_atom": {"HSE06": 0.007, "DD-PBE0": 0.007, "r²SCAN": 0.008, "PBEsol": 0.01, "PBEsol on the mesh": 0.01}, "spin_in_its_sphere_in_HSE06": {"s": 0.002, "p": 0.003, "d": 0.001}, "isotropic_a_MHz": {"HSE06": 10.4, "DD-PBE0": 11.2, "r²SCAN": 12.8, "PBEsol": 14.2, "PBEsol on the mesh": 15.1}, "axial_b_MHz": {"HSE06": 0.74, "DD-PBE0": 0.76, "r²SCAN": 0.74, "PBEsol": 0.84, "PBEsol on the mesh": 0.84}, "principal_values_in_HSE06_MHz": [11.9, 10.1, 9.32], "axis_of_b_in_HSE06": "0.94 -0.21 0.27", "quadrupole_coupling_eQVzz/h_MHz": {"HSE06": -11.6, "DD-PBE0": -11.5, "r²SCAN": -11.2, "PBEsol": -11.2, "PBEsol on the mesh": -11.2}, "η_in_HSE06": 0.33}, {"nucleus": "⁶⁹Ga", "count": 2, "place_Å": "-2.37 0.48 -3.86", "from_the_nearest_atom_with_the_most_spin_Å": 3.18, "neighbours": "4 N at 1.95 Å", "spin_on_each_atom": {"HSE06": 0.004, "DD-PBE0": 0.005, "r²SCAN": 0.005, "PBEsol": 0.007, "PBEsol on the mesh": 0.007}, "spin_in_its_sphere_in_HSE06": {"s": 0.002, "p": 0.002}, "isotropic_a_MHz": {"HSE06": 9.91, "DD-PBE0": 10.6, "r²SCAN": 12.4, "PBEsol": 13.8, "PBEsol on the mesh": 13.6}, "axial_b_MHz": {"HSE06": 0.69, "DD-PBE0": 0.7, "r²SCAN": 0.67, "PBEsol": 0.76, "PBEsol on the mesh": 0.76}, "principal_values_in_HSE06_MHz": [11.3, 9.38, 9.06], "axis_of_b_in_HSE06": "0.39 -0.21 0.89", "quadrupole_coupling_eQVzz/h_MHz": {"HSE06": -1.53, "DD-PBE0": -1.58, "r²SCAN": -1.66, "PBEsol": -1.85, "PBEsol on the mesh": -1.85}, "η_in_HSE06": 0.9}, {"nucleus": "¹⁴N", "count": 1, "place_Å": "-1.06 -0.61 0.57", "from_the_nearest_atom_with_the_most_spin_Å": 1.87, "neighbours": "1 Mn at 1.87 Å, 2 Ga at 1.90 Å and 1 Cd at 2.22 Å", "spin_on_each_atom": {"HSE06": -0.057, "DD-PBE0": -0.034, "r²SCAN": -0.021, "PBEsol": 0.03, "PBEsol on the mesh": 0.028}, "spin_in_its_sphere_in_HSE06": {"s": -0.004, "p": -0.063}, "isotropic_a_MHz": {"HSE06": -1.62, "DD-PBE0": -1.05, "r²SCAN": -0.15, "PBEsol": 0.07, "PBEsol on the mesh": 0.17}, "core's_part_of_a_in_HSE06_MHz": 1.07, "axial_b_MHz": {"HSE06": -1.96, "DD-PBE0": -1.79, "r²SCAN": -1.76, "PBEsol": -1.34, "PBEsol on the mesh": -1.33}, "principal_values_in_HSE06_MHz": [-5.54, 0.94, -0.26], "axis_of_b_in_HSE06": "0.43 0.25 0.87", "quadrupole_coupling_eQVzz/h_MHz": {"HSE06": 1.29, "DD-PBE0": 1.21, "r²SCAN": 1.15, "PBEsol": 1.01, "PBEsol on the mesh": 0.98}, "η_in_HSE06": 0.95}], "agreement_between_methods": {"about": "Each is against HSE06. The overlap is 1 − Σ|s − s′|/Σ(|s| + |s′|) over all atoms, and is 1 where their spins are the same. The counts and the mean are over the shells above that have a principal value of 5 MHz or more in HSE06, and the mean is of the changes' sizes, in the principal value whose axis lies nearest to that of HSE06's largest.", "DD-PBE0": {"overlap_of_the_atoms'_spins": 0.98, "shells_with_the_same_sign_of_a": "8 of 8", "same_strongest_shell": true, "mean_change_in_the_largest_principal_value_percent": 7}, "r²SCAN": {"overlap_of_the_atoms'_spins": 0.97, "shells_with_the_same_sign_of_a": "8 of 8", "same_strongest_shell": true, "mean_change_in_the_largest_principal_value_percent": 20}, "PBEsol": {"overlap_of_the_atoms'_spins": 0.93, "shells_with_the_same_sign_of_a": "7 of 8", "same_strongest_shell": true, "mean_change_in_the_largest_principal_value_percent": 29}}, "host_crystal": {"space_group": "P6_3mc", "primitive_cell_Å": ["3.1839 0.0000 0.0000", "-1.5920 2.7574 0.0000", "0.0000 0.0000 5.1846"], "supercell_matrix": [[3, -1, 1], [-2, -3, 2], [1, -2, -2]], "nearest_image_Å": 12.6}, "run_times": ["a rough start in PBEsol or PBEsol+U, an HSE06 relaxation, and the couplings in HSE06 and then in the three other methods, and in PBEsol on a mesh, in VASP (156 atoms): 6,990 s on 32 vCPUs (AMD EPYC)."]}